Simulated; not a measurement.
{"formula": "KSr2F6", "space_group": "Immm", "property": "band gap", "method": {"name": "HSE06, without phonons or spin–orbit coupling", "program": "dft", "known_error": "We have no test on such magnets, and in our tests on 44 magnetic insulators of 3d metals HSE06 missed the measured gap by 0.7 eV on average."}, "notes": ["The least direct gap is taken within one spin.", "HSE06's band edges were sought on its k-mesh, at points where the ground state's bands lie at or near their edges, and where its own levels pointed to a narrower gap. So a place that symmetry doesn't fix is usually taken from those bands, and is only rough.", "Coordinates of k are in the reciprocal axes of the conventional cell.", "The remaining notes are on the crystal's structure and ground state.", "r²SCAN can choose the wrong magnetic order, or give one to a crystal that really has none."], "caution": "The crystal's structure or ground state is in some doubt; see the notes after the results.", "structure": {"cell": {"a": 3.997, "b": 5.881, "c": 13.228}, "sites": [["K", "2a", 0, 0, 0], ["Sr", "4i", 0, 0, 0.3178], ["F", "4h", 0, 0.1666, 0.5], ["F", "8l", 0, 0.2524, 0.1702]], "relaxed_in": "r²SCAN", "starting_structure": "a calculated one from the Alexandria database"}, "values": {"band_gap_eV": 2.81, "gap_type": "between opposite spins", "valence_top_at": "zone-boundary point k = (0, 0, 1)", "conduction_bottom_at": "zone-boundary point k = (0, 0.5, 0.5)", "least_direct_gap_eV": 3.04, "least_direct_gap_at": "near k = (0.12, 0.5, 0.46)", "sizes_of_the_largest_moments_within_atomic_spheres_μB": {"F": 0.48}}, "ground_state": {"method": "r²SCAN", "program": "dft", "energy_above_hull_meV_per_atom": 51, "band_gap_eV": 1.01, "magnetic_order": "ferromagnetic", "kind_of_order_is_decided_in_this_method": false}, "notes_on_the_results": {"notes": ["The valence top is in the majority spin, and the conduction bottom in the other.", "The remaining notes are on the crystal's structure and ground state.", "The magnetic order is undecided, since the lowest states are too close to rank with confidence.", "The gap depends on the order: in r²SCAN and on the same k-points, another state, with opposed spins and no net moment, has a gap that is 0.10 eV wider."]}, "run_times": {"this_property": ["HSE06 single point with band energies (9 atoms, 48 k-points, bands at 8 k-points, spin-polarised): 25 s on 16 vCPUs (Intel Xeon)."]}}